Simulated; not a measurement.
{"formula": "Sc3Rh2Si4", "space_group": "Pnma", "property": "relaxed structure and formation energy", "method": {"name": "r²SCAN", "program": "dft", "known_error": "On alloys and other crystals with few anions or none in our tests, it missed measured formation enthalpies by 0.05 eV per atom and volumes by 1.5% on average. Its competing phases and elements may have used any of our builds. Put on one zero, their energies agreed within 0.13 meV per atom in nine of ten, but about one magnetic run in fifty ended in another state."}, "notes": ["A learned potential took the relaxation's first steps, and DFT finished it. No distortion of lower symmetry was looked for, except any that an order of spins or orbitals brings, so the crystal may be unstable against one.", "The hull is built from a list of measured and predicted phases of these elements, in the same method. Most of those were relaxed by a learned potential and then loosely by DFT, which in a few left the potential's cell as it was.", "In our tests the cohesive energies of 22 transition metals missed by 0.4 eV per atom on average, and a compound carries its elements' errors in proportion.", "The states at the Fermi level are averaged over about 0.1 eV.", "A label such as Sc1 counts that element's sites, in the structure's order.", "The formation energy is relative to hcp Sc (ferromagnetic in r²SCAN, unlike the real metal; the moments lower that metal by about 40 meV per Sc atom), fcc Rh and diamond Si."], "caution": "Some of these results are doubtful; see the notes after them.", "values": {"formation_energy_eV_per_atom": -1.018, "energy_above_hull_meV_per_atom": 0, "cohesive_energy_eV_per_atom": 5.64, "band_gap_eV": 0.0, "states_at_fermi_level_per_eV_per_atom": 0.4, "unenhanced_sommerfeld_coefficient_mJ_per_K2_per_mol_of_atoms": 0.93, "density_g_per_cm3": 5.13, "volume_Å3_per_atom": 16.28, "magnetic_order": "none", "dimensions_of_bonding": 3, "is_polar": false, "nearest_neighbours_Å": {"Rh–Si": 2.34, "Si–Si": 2.39, "Sc–Si": 2.64}, "neighbours": {"Sc1": "6 Si (2 at 2.72, 2 at 2.79 and 2 at 2.90 Å), 5 Rh (1 at 2.93, 2 at 2.99 and 2 at 3.01 Å) and 3 Sc (2 at 3.27 and 1 at 3.56 Å) [2 more Si at 3.40 to 3.56 Å]", "Sc2": "7 Si at 2.64 to 2.90 Å, 3 Rh (1 at 2.97 and 2 at 3.02 Å) and 5 Sc (2 at 3.27, 1 at 3.36 and 2 at 3.58 Å)", "Sc3": "8 Si at 2.89 to 3.13 Å, 3 Rh (1 at 3.20 and 2 at 3.26 Å) and 4 Sc (1 at 3.36, 1 at 3.56 and 2 at 3.58 Å)", "Rh1": "4 Si (2 at 2.34 and 2 at 2.40 Å), 6 Sc at 2.93 to 3.26 Å and 2 Rh at 2.96 Å", "Rh2": "5 Si (1 at 2.40, 3 at 2.41 and 1 at 2.53 Å) and 5 Sc (2 at 3.01, 2 at 3.02 and 1 at 3.20 Å)", "Si1": "3 Rh (1 at 2.40 and 2 at 2.41 Å), 2 Si at 2.56 Å and 4 Sc (1 at 2.64, 2 at 2.93 and 1 at 3.13 Å)", "Si2": "3 Rh (2 at 2.34 and 1 at 2.40 Å), 1 Si at 2.44 Å and 5 Sc (2 at 2.86, 2 at 2.90 and 1 at 2.92 Å)", "Si3": "2 Si at 2.39 and 2.44 Å, 1 Rh at 2.41 Å and 6 Sc (2 at 2.79 and 4 at 2.90 Å)", "Si4": "1 Si at 2.39 Å, 2 Rh at 2.40 and 2.53 Å and 6 Sc (2 at 2.72, 2 at 2.83 and 2 at 2.89 Å)"}, "lowest_mixture_of_other_formulas": [{"formula": "ScRhSi2", "space_group": "Pnma", "share_of_atoms": 0.444, "formation_energy_eV_per_atom": -0.95, "structure_is_from": "the Materials Project"}, {"formula": "Sc3RhSi3", "space_group": "Pnma", "share_of_atoms": 0.389, "formation_energy_eV_per_atom": -1.013, "structure_is_from": "the Materials Project"}, {"formula": "ScRhSi", "space_group": "Pnma", "share_of_atoms": 0.167, "formation_energy_eV_per_atom": -1.174, "structure_is_from": "the Materials Project"}], "energy_above_that_mixture_meV_per_atom": -6}, "structure": {"cell": {"a": 11.73, "b": 4.017, "c": 12.437}, "sites": [["Sc", "4c", 0.0179, 0.25, 0.1889], ["Sc", "4c", 0.2415, 0.25, 0.3461], ["Sc", "4c", 0.2996, 0.25, 0.0815], ["Rh", "4c", 0.4107, 0.25, 0.5236], ["Rh", "4c", 0.4492, 0.25, 0.8661], ["Si", "4c", 0.0607, 0.25, 0.4724], ["Si", "4c", 0.1095, 0.25, 0.9294], ["Si", "4c", 0.1252, 0.25, 0.7337], ["Si", "4c", 0.3259, 0.25, 0.699]], "relaxed_in": "r²SCAN", "before_relaxation": {"source": "a guess, made by putting other elements into another crystal's structure, and relaxing or resizing it with learned potentials", "space_group": "Pnma", "cell": {"a": 11.636, "b": 4.038, "c": 12.479}, "sites": [["Sc", "4c", 0.0168, 0.25, 0.188], ["Sc", "4c", 0.2413, 0.25, 0.3464], ["Sc", "4c", 0.3048, 0.25, 0.0808], ["Rh", "4c", 0.4106, 0.25, 0.5256], ["Rh", "4c", 0.4571, 0.25, 0.8646], ["Si", "4c", 0.0589, 0.25, 0.4682], ["Si", "4c", 0.113, 0.25, 0.9324], ["Si", "4c", 0.129, 0.25, 0.7375], ["Si", "4c", 0.3288, 0.25, 0.7007]]}}, "notes_on_the_results": {"notes": ["Learned potentials relaxed some other structures of this formula and put them higher, and DFT didn't calculate them, so one may still be lower. The nearest is in space group C2/m, and is estimated to lie about 30 meV per atom higher.", "The relaxed crystal is itself among the listed phases, one built by analogy with a form of Sc₃Ni₂Si₄.", "No lower state came from starting with parallel or opposed spins."]}, "run_times": {"relaxation_and_ground_state": ["The learned potential PET-MAD, first guess at the structure, which DFT may not use (36 atoms): 16 s on 4 vCPUs (AMD EPYC).", "r²SCAN single point, 13 runs: from 11 s (36 atoms, 81 k-points, light settings) to 50 s (72 atoms, 36 k-points, spin-polarised, light settings) on 16 vCPUs, summing to 5.6 min.", "r²SCAN relaxation (36 atoms, 84 k-points, 6 steps): 32 s on 16 vCPUs (AMD EPYC).", "r²SCAN single point with band energies (36 atoms, 90 k-points, bands at 94 k-points): 47 s on 16 vCPUs (AMD EPYC).", "Together these used 1.9 vCPU-hours."]}}